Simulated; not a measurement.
{"formula": "Hf4SnC2Te", "space_group": "P-6m2", "property": "Bader charges", "method": {"name": "r²SCAN, with Bader's analysis of the density", "program": "our DFT code", "known_error": "In our tests on over 100 crystals, our DFT code's and VASP's mean charges of an element differed by 0.01 e in the median, and by about 0.3 e at most, in perchlorates, where our DFT code's match a calculation with all the electrons."}, "notes": ["Sites are numbered by element in the order of the structure's list, and are given only where an element's atoms differ by 0.05 e or more.", "A Bader charge is not an oxidation state: in a salt it's usually smaller, and in an alloy it also counts how the atoms share the space.", "Our own script averages the atoms' charges, and gives any maximum of the density on a bond between two like atoms of a non-metal or metalloid to those atoms.", "Electrons between the atoms, as in an electride, count as an atom's unless the density has a maximum there.", "The values leave out spin–orbit coupling."], "structure": {"cell": {"a": 3.431, "c": 13.722}, "sites": [["Hf", "2g", 0, 0, 0.3437], ["Hf", "2h", "1/3", "2/3", 0.171], ["Sn", "1a", 0, 0, 0], ["C", "2i", "2/3", "1/3", 0.2569], ["Te", "1d", "1/3", "2/3", 0.5]], "relaxed_in": "r²SCAN", "starting_structure": "a calculated one from the Open Quantum Materials Database"}, "values": {"mean_charges_e": {"Hf": 1.69, "Sn": -1.01, "C": -2.29, "Te": -1.16}, "charges_of_unlike_sites_e": {"Hf1": 1.71, "Hf2": 1.66}, "mean_basin_volumes_Å3": {"Hf": 13.6, "Sn": 28.8, "C": 14.9, "Te": 27.0}}, "ground_state": {"method": "r²SCAN", "program": "our DFT code", "energy_above_hull_meV_per_atom": 51, "magnetic_order": "none"}, "run_times": {"this_property": ["Our DFT code, r²SCAN single point with Bader charges (8 atoms, 784 k-points): 29 s on 4 vCPUs (AMD EPYC)."]}}